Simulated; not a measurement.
{"formula": "CsAcSe2", "space_group": "R-3m", "property": "Bader charges", "method": {"name": "r²SCAN+rVV10, with Bader's analysis of the density", "program": "our DFT code", "known_error": "In our tests on over 100 crystals, our DFT code's and VASP's mean charges of an element differed by 0.01 e in the median, and by about 0.3 e at most, in perchlorates, where our DFT code's match a calculation with all the electrons."}, "notes": ["A Bader charge is not an oxidation state: in a salt it's usually smaller, and in an alloy it also counts how the atoms share the space.", "Our own script averages the atoms' charges, and gives any maximum of the density on a bond between two like atoms of a non-metal or metalloid to those atoms.", "The values leave out spin–orbit coupling.", "The remaining notes are on the crystal's structure and ground state.", "The gap in r²SCAN+rVV10 is typically 20 to 30% too narrow, by our tests.", "With spin–orbit coupling a gap in r²SCAN+rVV10 is usually too narrow, so it needn't be nearer the real one than the gap without."], "structure": {"cell": {"a": 4.597, "c": 25.046}, "sites": [["Cs", "3a", 0, 0, 0], ["Ac", "3b", 0, 0, 0.5], ["Se", "6c", 0, 0, 0.233]], "relaxed_in": "r²SCAN+rVV10", "starting_structure": "a calculated one from the Alexandria database"}, "values": {"mean_charges_e": {"Cs": 0.78, "Ac": 2.01, "Se": -1.39}, "mean_basin_volumes_Å3": {"Cs": 40.2, "Ac": 26.4, "Se": 42.9}}, "ground_state": {"method": "r²SCAN+rVV10", "program": "our DFT code", "energy_above_hull_meV_per_atom": 0, "magnetic_order": "none"}, "run_times": {"this_property": ["Our DFT code, r²SCAN+rVV10 single point with Bader charges (4 atoms, 256 k-points): 22 s on 4 vCPUs (Intel Xeon)."]}}